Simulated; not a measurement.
{"formula": "Zr4Co7Ge6", "space_group": "Im-3m", "property": "magnetic ground state among collinear orders", "method": {"name": "r²SCAN", "program": "dft", "known_error": "On metals of V to Ni other than oxides and halides in our tests, it told rightly whether a magnet has a net moment or is an antiferromagnet in 82 of 96, made strong magnets' net moments 14% too large on average, and gave moments to 13 of 22 that have no magnetic order. Its competing phases and elements may have used one too. Put on one zero, their energies agreed within 0.13 meV per atom in nine of ten, but about one magnetic run in fifty ended in another state."}, "notes": ["The moments are spins alone, and a site's is that within a sphere whose radius is about 0.4 of its atom's shortest bond.", "A label such as Co1 counts that element's sites, in the structure's order.", "The polarisation is averaged over about 0.1 eV.", "Moments that are too large can reverse the polarisation's sign, as they do in iron.", "In our tests r²SCAN made most magnetic metals' net moments too large, a few by over half. A weak moment can be several times too large, and even a large one may not be real."], "caution": "Some of these results are doubtful; see the notes after them.", "values": {"magnetic_order": "ferrimagnetic", "kind_of_order_is_decided_in_this_method": true, "net_moment_μB_per_formula_unit": 0.98, "magnetisation_T": 0.047, "site_moments_μB": {"Co1": -0.04, "Co2": [0.87, -1.16]}, "spin_polarisation_at_fermi_level_percent": 94, "list_of_orders": [{"order": "the ground state's order (spins opposed in 2/3 of the Co2–Co2 pairs at 2.79 Å, none at 3.94 Å and none at 5.57 Å)", "energy_meV_per_magnetic_atom": -6.5}, {"order": "parallel spins on Co2 with Co1 opposed (1.3 μB on Co)", "energy_meV_per_magnetic_atom": 0}, {"order": "spins opposed in 2/3 of the Co2–Co2 pairs at 2.79 Å, 1/3 at 3.94 Å and 1/3 at 5.57 Å", "energy_meV_per_magnetic_atom": 0.3}, {"order": "spins opposed in half of the Co2–Co2 pairs at 2.79 Å, 2/3 at 3.94 Å and 2/3 at 5.57 Å", "energy_meV_per_magnetic_atom": 3.9}, {"order": "spins opposed in all of the Co2–Co2 pairs at 2.79 Å, none at 3.94 Å and all at 5.57 Å", "energy_meV_per_magnetic_atom": 24}]}, "structure": {"cell": {"a": 7.852}, "sites": [["Zr", "8c", 0.25, 0.25, 0.25], ["Co", "2a", 0, 0, 0], ["Co", "12d", 0.25, 0, 0.5], ["Ge", "12e", 0.3171, 0, 0]], "relaxed_in": "r²SCAN", "starting_structure": "a calculated one from the Materials Project"}, "ground_state": {"method": "r²SCAN", "program": "dft", "energy_above_hull_meV_per_atom": 0}, "notes_on_the_results": {"notes": ["By their coarse meshes of k-points, the list's energies can be several meV off.", "Spins are opposed in 2/3 of the Co2–Co2 pairs at 2.78 Å and in none at 3.93 Å.", "This is the lowest state found from 12 collinear starts. The list's distances and energies, per magnetic atom, are from rougher runs with fewer k-points, on the structure relaxed from parallel spins. With the two compared states relaxed and with the full k-points, this state lies 17.9 meV per magnetic atom below the state whose large Co spins are parallel. The list leaves out further states, from +8.0 up. The atoms that count as magnetic here are 6/7 of the Co.", "By our own fit to the orders' energies, the couplings compete. So a non-collinear order, which this search leaves out, is likely to be lower.", "In its magnetic order, a distortion strains the crystal by up to 0.4% and shifts atoms by up to 0.02 Å, which is averaged out in the structure that is given.", "The minority spin has a gap of 0.19 eV, with the Fermi level within 0.05 eV of its upper edge."]}}